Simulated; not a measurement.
{"formula": "FePd2", "space_group": "Immm", "property": "orbital make-up of the electronic states", "method": {"name": "r²SCAN, with Löwdin's projections of the states", "program": "our DFT code", "known_error": "In our tests on 61 crystals, our DFT code and VASP agreed within 0.05 eV on a centre and 1 point on a share nine times in ten, but another choice of orbitals often changes a share by 10 to 60% of itself, and typically moves a centre by 0.1 eV, or by 0.3 for an early metal's d and 0.7 for a metal's p."}, "notes": ["Our DFT code projects the states on free atoms' orbitals, made orthogonal by Löwdin's method, and our own script averages over energy, so counts and shares are approximate.", "A shell's centre is the mean energy of the middle 80% of its filled states, over all its element's atoms, and its marks are the means around their 10% and 90% points. Its count includes its share of the bonds, so a formally empty shell has one too.", "Energies are from the Fermi level, and states are counted down to −12 eV. A shell may have gaps between its marks, so its centre is a mean and needn't be a level. Weight in a distant band can pull a mark far out, and the centre too.", "Densities of states are of both spins, and are converged to about 5%, except beside narrow peaks and in dips. Those at the Fermi level are averaged over about 0.1 eV, so beside a steep edge they take in its tail.", "The rest of the states lies in shells that aren't named, such as most elements' outer s, or in no orbital, as between the atoms. Most metals' empty p shells aren't projected on, so their neighbours' counts and shares take in part of that weight.", "The remaining notes are on the crystal's structure and ground state.", "r²SCAN can give a metal moments that are too large, or that the real one lacks, and can choose the wrong order."], "structure": {"cell": {"a": 2.814, "b": 3.544, "c": 8.553}, "sites": [["Fe", "2a", 0, 0, 0], ["Pd", "4i", 0, 0, 0.3413]], "relaxed_in": "r²SCAN", "starting_structure": "a calculated one from the Alexandria database"}, "values": {"filled_shells": {"Fe 3d": {"electrons_per_atom": 6.4, "centre_eV": -3.71, "lower_mark_eV": -5.4, "upper_mark_eV": -1.0}, "Pd 4d": {"electrons_per_atom": 9.4, "centre_eV": -3.04, "lower_mark_eV": -5.1, "upper_mark_eV": -1.1}}, "states_at_the_fermi_level_per_eV_per_atom": 0.48, "mean_states_per_eV_per_atom_in_ranges_from_the_fermi_level": {"−1.5 to 0 eV": 1.08, "−0.3 to 0 eV": 0.48, "0 to 0.3 eV": 0.53, "0 to 1.5 eV": 0.9}, "shares_at_the_fermi_level_percent": {"Fe 3d": 42, "Pd 4d": 33, "the rest": 25}, "states_at_the_fermi_level_per_eV_per_atom_of_its_element": {"Fe 3d": 0.6, "Pd 4d": 0.24}}, "ground_state": {"method": "r²SCAN", "program": "our DFT code", "energy_above_hull_meV_per_atom": 0, "magnetic_order": "ferromagnetic"}, "notes_on_the_results": {"notes": ["Within 1.5 eV of the Fermi level the density of states, per eV and atom and averaged over about 0.1 eV, is highest (1.81) at −1.05 eV. Within 1.5 eV of the Fermi level it is lowest (0.47) at −0.05 eV."]}, "run_times": {"this_property": ["Our DFT code, r²SCAN single point with density of states (3 atoms, 13×13×13 k-mesh, 24×24×24 k-mesh for the density of states, spin-polarised): 36 s on 16 vCPUs (AMD EPYC)."]}}